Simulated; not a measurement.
{"formula": "BiMoO4", "space_group": "Cmcm", "property": "phonon spectrum", "method": {"name": "harmonic phonons by finite displacements in r²SCAN+U", "program": "Our DFT code for the forces and phonopy 4.13 for the interpolation, with our own scripts for the force constants and sums", "known_error": "In our tests of r²SCAN, 11 of 136 crystals with a measured structure had an imaginary mode, and in 7 crystals whose lowest mode was at 20i to 73i cm⁻¹, VASP's lay within 9 cm⁻¹ of it."}, "notes": ["The force constants are from frozen waves at 6 distinct wavevectors, on a superlattice that is at least 7 Å across.", "The electrons are smeared by 0.15 eV, which weakens any anomaly that comes from the Fermi surface.", "The zone's boundary is listed only where a wave doubles the cell.", "r²SCAN can invent an imaginary mode in a magnetic metal: in our test it gave a stable ferromagnet (hcp Co) a large one, in two programs.", "The k-points can move a metal's low modes far: in our tests a denser mesh raised one by half in one metal, and made a large imaginary one real in another.", "The spectrum is that of this magnetic state, and weak moments that the real metal lacks could hide an instability.", "The dispersion's lines are in the reciprocal axes of the conventional cell, and run from Γ up to the wave that doubles the primitive cell. A point with * is interpolated, which is least sure for the lowest branches, and can make a real mode imaginary. On a superlattice under 10 Å across, a low mode with * can be off by half or more, as one was in our test of HfVGe. A mode with * that lies below the lowest calculated one may be the interpolation's own error.", "A negative frequency is an imaginary one.", "Wavevectors q are in the reciprocal axes of the conventional cell. After ≡ comes the shortest equivalent one.", "The vibrations are calculated without spin–orbit coupling, which can shift them with such heavy atoms.", "The remaining notes are on the crystal's structure and ground state.", "r²SCAN+U can choose the wrong magnetic order, or give one to a crystal that really has none.", "A U can give moments to a compound with one d electron that really has none, as it does the metal SrVO₃, and VO₂, whose ions really pair."], "caution": "Some of these results are doubtful; see the notes after them.", "values": {"has_imaginary_modes": null, "most_imaginary_frequency_cm-1": null, "most_imaginary_at": null, "highest_frequency_cm-1": null, "optical_frequencies_at_gamma_cm-1": null, "frequencies_at_zone_boundary_cm-1": null, "dispersion_cm-1": null, "density_of_states": null, "mean_frequency_cm-1": null, "zero_point_energy_meV_per_atom": null, "vibrational_entropy_J_per_K_mol_atoms": null, "isochoric_heat_capacity_J_per_K_mol_atoms": null}, "structure": {"cell": {"a": 3.87, "b": 15.139, "c": 5.595}, "sites": [["Bi", "4c", 0, 0.3076, 0.25], ["Mo", "4c", 0, 0.0834, 0.25], ["O", "4a", 0, 0, 0], ["O", "4c", 0, 0.5907, 0.25], ["O", "8f", 0, 0.1877, 0.0149]], "relaxed_in": "r²SCAN+U (U = 2.7 eV on Mo)", "starting_structure": "a calculated one from the Alexandria database"}, "ground_state": {"method": "r²SCAN+U", "program": "our DFT code", "energy_above_hull_meV_per_atom": 42, "magnetic_order": "ferromagnetic", "kind_of_order_is_decided_in_this_method": false}, "notes_on_the_results": {"notes": ["The imaginary modes weren't calculated again with more k-points, although too few can make one where the bands are steep.", "There are imaginary modes at 4 of the 6 wavevectors that were calculated. The lowest calculated mode is 1187i cm⁻¹ at q = (1/2, 1/2, 0). It has 90% of its kinetic energy on O. O moves furthest. So the crystal, as calculated, would distort at 0 K. But the noise in the force constants is put at 2.76 eV/Å², far above the usual. With a Hubbard U that can mean that the slightest shifts rearrange the electrons, so that the forces aren't proportional to them. The size of that frequency then means little.", "The sums over the modes don't count as values, since they need every mode to be real. With every imaginary mode, which is 5.4% of all, taken as a real one of the same size, the sums over the zone give a mean frequency of 315 cm⁻¹, a zero-point energy of 58.6 meV per atom, and at 298 K an entropy of 22.9 and a heat capacity of 20.1 J/(K·mol of atoms).", "With a Hubbard U, so large an imaginary mode, beside unusually noisy force constants, probably means that the electrons' calculated state is itself unstable, or nearly so, to an order of charges or orbitals that its cell or symmetry leaves out. It then doesn't show that the real crystal distorts. So none of its frequencies counts as a value.", "It's calculated as a metal, without LO–TO splitting, so if the real crystal has a gap, the top of each band of modes may be too low.", "The forces are those of its calculated ferromagnetic order at 0 K.", "The remaining notes are on the crystal's structure and ground state.", "The magnetic order is undecided, since the lowest states are too close to rank with confidence.", "The crystal comes out as a metal with its U, which suits insulators: a U favours moments, and an order of charges or orbitals that would open a gap can be missed."]}, "run_times": {"this_property": ["Our DFT code, r²SCAN+U single point, 57 runs (spin-polarised): from 17 s (12 atoms, 384 k-points) to 2.6 min (24 atoms, 192 k-points) on 16 vCPUs (AMD EPYC), summing to 98 min.", "phonopy, phonon spectrum and thermal properties from given force constants (12 atoms): 3 s on 4 vCPUs (Intel Xeon).", "phonopy, phonon density of states from given force constants (12 atoms): 2 s on 4 vCPUs (Intel Xeon).", "phonopy, phonon dispersion from given force constants (12 atoms): 2 s on 4 vCPUs (Intel Xeon).", "Together these used 26 vCPU-hours."]}}